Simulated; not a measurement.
{"formula": "HfGa7", "space_group": "Fm-3m", "property": "optical response and colour of a metal", "method": {"name": "r²SCAN", "program": "dft", "known_error": "In our tests on 21 metals, its reflectance near 633 nm missed the measured one by 4 percentage points in the median, but by 19 to 28 in copper, TiN and AuAl₂, and in an earlier test by 38 in VN."}, "notes": ["The spectrum is that of independent particles, without local fields or spin–orbit coupling. The free electrons' damping isn't calculated, but taken as 0.1 eV. The transitions between bands are smeared by 0.1 eV, and their lifetimes, which would smooth peaks and dips, are left out.", "A reflectance is a flat surface's at normal incidence, and the colour is that of its mirror reflection in daylight. They and ε are means over polarisations. The film is free-standing and has that mean ε, and the sunlight is AM1.5G. The sphere is far smaller than the wavelength, and a value for a range is a mean over photon energy.", "The lowest plasmon is taken as the first energy at which ε₁ rises through zero with an ε₂ under 2, or under 5 if that zero is sharp. The strongest peak of energy loss can lie far higher. Over 8 eV ε₁ often grazes zero, so the plasmon can be many eV wide, and another zero could have counted. Its energy hasn't been tested against measurement."], "values": {"unscreened_plasma_energy_of_free_electrons_eV": 7.05, "lowest_plasmon_eV": 14.37, "interband_onset_eV": null, "reflectance_percent": {"450 nm": 76, "550 nm": 76, "633 nm": 82, "650 nm": 83}, "permittivity_at_633_nm": {"ε1": -32, "ε2": 24}, "interband_ε2": {"0.5 eV": 221, "0.75 eV": 123, "1 eV": 84, "1.25 eV": 71, "1.5 eV": 46, "2 eV": 22, "3 eV": 17, "5 eV": 5.2}, "plasmonic_quality_−ε1/ε2_at_633_nm": 1.4, "colour_CIELAB": {"L*": 90, "a*": 3, "b*": 2, "C*": 4}, "sunlight_absorbed_by_an_opaque_piece_percent": 18, "daylight_through_a_10_nm_film_percent": 13, "absorption_of_a_small_sphere_in_water_um2_per_um3": {"400 to 700 nm": 7.4, "700 to 1350 nm": 1.3}, "mean_interband_ε2_from_800_to_2500_nm": 99}, "structure": {"cell": {"a": 8.223}, "sites": [["Hf", "4a", 0, 0, 0], ["Ga", "4b", 0.5, 0.5, 0.5], ["Ga", "24d", 0, 0.25, 0.25]], "relaxed_in": "r²SCAN", "starting_structure": "a calculated one from the Alexandria database"}, "ground_state": {"method": "r²SCAN", "program": "dft", "energy_above_hull_meV_per_atom": 133, "magnetic_order": "none"}, "notes_on_the_results": {"notes": ["With the transitions between bands, the lowest plasmon lies at 14.37 eV, where the mean ε₁ rises through zero and ε₂, with the free electrons' part, is 0.16.", "The mean ε₂ of the transitions between bands is already over 1 at 0.3 eV, the lowest energy that is looked at, so no onset is given. A clear window, in which it stays under 1 just above the plasmon, is looked for only where the plasmon lies under 5 eV.", "The absorption of a small sphere of it in water has no strong, clear peak between 0.5 and 5 eV, but rises to 43 μm² per μm³ by 5 eV. The sphere's plasmon needs ε₁ near −3.5 and a small ε₂."]}, "run_times": {"this_property": ["r²SCAN single point with independent-particle optics (8 atoms, 432 k-points, 107 bands, k·p interpolation between the k-points): 38 s on 4 vCPUs (AMD EPYC)."]}}